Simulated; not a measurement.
{"formula": "CrRh2Zn", "space_group": "P4/mmm", "property": "orbital make-up of the electronic states", "method": {"name": "r²SCAN, with Löwdin's projections of the states", "program": "our DFT code", "known_error": "In our tests on 61 crystals, our DFT code and VASP agreed within 0.05 eV on a centre and 1 point on a share nine times in ten, but another choice of orbitals often changes a share by 10 to 60% of itself, and typically moves a centre by 0.1 eV, or by 0.3 for an early metal's d and 0.7 for a metal's p."}, "notes": ["Our DFT code projects the states on free atoms' orbitals, made orthogonal by Löwdin's method, and our own script averages over energy, so counts and shares are approximate.", "A shell's centre is the mean energy of the middle 80% of its filled states, over all its element's atoms, and its marks are the means around their 10% and 90% points. Its count includes its share of the bonds, so a formally empty shell has one too.", "In our tests against measurement (in arXiv:1505.05245 and arXiv:2007.11150), r²SCAN put the d states of Zn and Cd 1.6 to 3.2 eV too high.", "Energies are from the Fermi level, and states are counted down to −12 eV, or −17 for Cr 3d and Zn 3d. A shell may have gaps between its marks, so its centre is a mean and needn't be a level. Weight in a distant band can pull a mark far out, and the centre too.", "Densities of states are of both spins, and are converged to about 5%, except beside narrow peaks and in dips. Those at the Fermi level are averaged over about 0.1 eV, so beside a steep edge they take in its tail.", "The rest of the states lies in shells that aren't named, such as most elements' outer s, or in no orbital, as between the atoms. Most metals' empty p shells aren't projected on, so their neighbours' counts and shares take in part of that weight.", "The remaining notes are on the crystal's structure and ground state.", "r²SCAN puts the magnetic metals Cr, Fe and Co too low in energy beside many of their compounds, so one that has been made can seem unstable, most of all where that element is among its competing phases.", "r²SCAN can give a metal moments that are too large, or that the real one lacks, and can choose the wrong order."], "caution": "The crystal's structure or ground state is in some doubt; see the notes after the results.", "values": {"filled_shells": {"Cr 3d": {"electrons_per_atom": 4.8, "centre_eV": -2.32, "lower_mark_eV": -4.5, "upper_mark_eV": -0.6}, "Rh 4d": {"electrons_per_atom": 8.5, "centre_eV": -2.81, "lower_mark_eV": -4.9, "upper_mark_eV": -1.1}, "Zn 3d": {"electrons_per_atom": 10.0, "centre_eV": -7.17, "lower_mark_eV": -7.4, "upper_mark_eV": -6.2}}, "states_at_the_fermi_level_per_eV_per_atom": 0.58, "mean_states_per_eV_per_atom_in_ranges_from_the_fermi_level": {"−1.5 to 0 eV": 0.92, "−0.3 to 0 eV": 0.47, "0 to 0.3 eV": 0.84, "0 to 1.5 eV": 0.59}, "shares_at_the_fermi_level_percent": {"Rh 4d": 56, "Cr 3d": 31, "the rest": 12}, "states_at_the_fermi_level_per_eV_per_atom_of_its_element": {"Cr 3d": 0.73, "Rh 4d": 0.65, "Zn 3d": 0.007}}, "structure": {"cell": {"a": 3.003, "c": 5.965}, "sites": [["Cr", "1a", 0, 0, 0], ["Rh", "2h", 0.5, 0.5, 0.2475], ["Zn", "1b", 0, 0, 0.5]], "relaxed_in": "r²SCAN", "starting_structure": "a calculated one from the Alexandria database"}, "ground_state": {"method": "r²SCAN", "program": "our DFT code", "energy_above_hull_meV_per_atom": 12, "magnetic_order": "antiferromagnetic"}, "notes_on_the_results": {"notes": ["Within 1.5 eV of the Fermi level the density of states, per eV and atom and averaged over about 0.1 eV, is highest (1.50) at the lower end of that range. Within 1.5 eV of the Fermi level it is lowest (0.36) at +1.25 eV.", "The remaining notes are on the crystal's structure and ground state.", "The crystal lies 12 meV per atom above another structure of this formula, one built by analogy in space group Fm-3m.", "In its magnetic order, a distortion strains the crystal by up to 1.7%, which is averaged out in the structure that is given."]}, "run_times": {"this_property": ["Our DFT code, r²SCAN single point with density of states (8 atoms, 588 k-points, 3,549-point k-mesh for the density of states, spin-polarised): 58 s on 16 vCPUs (AMD EPYC)."]}}